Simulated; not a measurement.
{"material": "amorphous In₅₇Al₃₅Zn₈ oxide", "family": "amorphous oxide semiconductors", "design": {"base": "In", "second": "Zn", "second_percent": 8, "third": "Al", "third_percent": 35, "fourth": null, "fourth_percent": 0}, "nominal_atomic_percent": {"Al": 14.23, "In": 23.17, "O": 59.35, "Zn": 3.25}, "method": "One cell of this glass, which learned potentials quenched from the melt and DFT then relaxed. One cell's values scatter about the glass's. Springs kept the hot anions from pairing. So fast a quench leaves more disorder than a real glass has, and the composition may really crystallise or unmix. VASP then calculated the cells in r²SCAN+rVV10 at one k-point, without spin. A cell counts as relaxed if no force is over 0.15 eV/Å. A learned potential proposes how the ions follow a strain or a field, and directions in which it slides are pinned. That can leave one cell's modulus a fifth too high. The moduli are Voigt's averages, an upper bound. Neighbours are counted within 1.32 times the cation's usual distance to its three nearest anions, and their means are over the cations. The mean bond length averages each kind of bond's median. The formation energy is from the elements' crystals and molecules, whose runs had their own cutoff and k-meshes, with no correction. The electrons' responses are plain r²SCAN's. The spectrum is of independent electrons on a finer mesh, with the empty bands raised by HSE06's shift. Tauc's line is fitted where α is 30,000 to 200,000 per cm, and no gap is given where it ends well below the cells' lowest transitions. The index is at 633 nm, from ε∞ in a finite field, with that spectrum's dispersion.", "check_against_measurements": {"summary": "Against measurements on dense films and bulk glasses of oxides and oxynitrides, this method's mean error, and its root-mean-square error in a change, were: density 1% low and 5% (45 cases); Young's modulus 18% low and 21% (29 cases); index 1% high and 3% (34 cases); dielectric constant κ 3% low and 37% (76 cases); Tauc gap 13% low and 23% (31 cases, and 1 with no value). Over amorphous materials of all sorts, they were 1% high and 2% for 50 bond lengths, and 1% high and 13% for 53 coordination numbers. No formation energy or thermal conductivity was compared.", "properties": {"density": {"bar": "met", "least_change_taken_as_resolved": "12%"}, "Young's modulus": {"bar": "missed, with an error in a change of 21% (23% among films), against a bar of 11% and 64% for predicting no change", "least_change_taken_as_resolved": "26%"}, "refractive index": {"bar": "missed, with an error in a change of 4.1% among films, against a bar of 3.5% and 19% for predicting no change", "least_change_taken_as_resolved": "7%"}, "dielectric constant κ": {"bar": "missed, with an error in a change of 37% (45% among films), against a bar of 15% and 90% for predicting no change", "least_change_taken_as_resolved": "57%"}, "mean bond length": {"bar": "missed, with an error in a change of 2.7% among films, against a bar of 2% and 22% for predicting no change", "least_change_taken_as_resolved": "4%"}, "mean coordination number": {"bar": "missed, with an error in a change of 13% (15% among films), against a bar of 10% and 69% for predicting no change", "least_change_taken_as_resolved": "17%"}}}, "atoms_in_the_cell": {"Al": 14, "In": 24, "O": 60, "Zn": 3}, "density_g_per_cm3": 5.845, "youngs_modulus_gpa": 127.62, "mean_coordination": 5.195, "mean_bond_length_angstrom": 2.056, "formation_energy_ev_per_atom": -2.265, "static_dielectric_constant": 13.832, "refractive_index": 1.977, "bulk_modulus_gpa": 119.896, "shear_modulus_gpa": 48.246, "electronic_dielectric_constant": 3.754, "hse06_gap_between_levels_at_gamma_ev": 2.71, "failures": [], "structure_from_the_learned_potential": {"cubic_cell_side_angstrom": 10.687, "positions_angstrom": {"Al": [[1.276, 6.264, 6.53], [7.332, 7.089, 0.766], [8.508, 3.516, 7.684], [0.874, 1.249, 3.303], [8.701, 1.873, 2.231], [3.292, 4.34, 2.594], [0.655, 3.318, 1.256], [5.201, 3.667, 4.965], [9.144, 6.315, 7.995], [6.082, 6.141, 6.812], [7.139, 10.604, 4.679], [9.448, 8.629, 10.327], [6.102, 4.377, 9.607], [2.968, 6.633, 3.887]], "In": [[0.755, 8.684, 8.278], [1.716, 10.321, 0.655], [10.602, 6.542, 2.423], [8.933, 4.395, 10.596], [5.743, 1.364, 7.569], [6.335, 4.171, 2.243], [4.575, 9.295, 5.729], [5.912, 9.996, 0.365], [4.05, 0.352, 2.819], [1.257, 5.741, 9.71], [9.989, 0.357, 6.992], [3.91, 2.523, 0.025], [3.701, 4.223, 7.538], [6.197, 7.466, 3.465], [8.444, 5.267, 5.047], [0.964, 2.357, 8.892], [2.747, 1.197, 5.975], [9.211, 9.469, 2.461], [8.916, 8.31, 5.665], [1.174, 8.919, 4.414], [0.633, 3.98, 4.906], [6.688, 9.008, 8.267], [8.616, 1.127, 9.846], [3.69, 7.545, 1.246]], "O": [[8.736, 10.432, 5.559], [1.786, 4.584, 6.542], [5.138, 1.098, 1.134], [9.738, 10.023, 9.014], [5.213, 7.721, 7.146], [5.253, 5.501, 8.437], [10.176, 6.415, 6.48], [4.558, 3.352, 3.323], [9.979, 7.956, 3.885], [9.814, 4.753, 8.682], [8.259, 7.848, 7.602], [6.436, 10.16, 6.434], [10.2, 7.264, 9.348], [4.887, 9.011, 9.471], [1.95, 6.897, 8.009], [9.973, 5.04, 3.699], [4.001, 0.084, 7.26], [8.091, 3.326, 1.521], [2.038, 7.201, 5.294], [7.189, 6.058, 2.333], [6.876, 3.918, 4.358], [7.234, 2.506, 6.791], [2.817, 10.232, 4.67], [7.476, 9.166, 3.641], [2.261, 3.941, 9.154], [8.422, 0.489, 1.159], [1.844, 7.51, 2.659], [0.239, 9.183, 6.382], [6.755, 0.333, 9.206], [5.859, 8.057, 1.365], [2.405, 3.538, 1.323], [2.151, 4.961, 3.76], [10.476, 2.522, 10.621], [0.043, 10.466, 3.521], [1.251, 1.003, 7.381], [3.11, 6.461, 10.355], [7.905, 1.285, 3.671], [5.246, 4.083, 0.482], [7.626, 8.613, 10.28], [2.098, 9.128, 9.673], [7.134, 6.869, 5.304], [4.331, 7.864, 4.203], [4.902, 5.143, 5.873], [3.565, 9.561, 1.397], [7.591, 3.295, 9.331], [9.073, 7.511, 1.215], [10.447, 2.405, 2.541], [2.158, 1.035, 2.167], [10.567, 9.436, 0.815], [9.558, 2.029, 8.171], [4.112, 5.924, 2.563], [4.916, 2.91, 8.832], [2.518, 1.144, 9.966], [7.725, 5.251, 7.246], [0.144, 5.036, 0.84], [1.414, 2.111, 4.693], [5.396, 0.178, 4.311], [7.308, 5.732, 10.289], [4.323, 2.593, 6.1], [9.457, 3.561, 5.955]], "Zn": [[8.095, 2.44, 5.11], [3.435, 10.294, 8.996], [4.039, 7.238, 8.802]]}}, "structure_relaxed_by_dft": {"cubic_cell_side_angstrom": 10.681, "positions_angstrom": {"Al": [[1.291, 6.263, 6.534], [7.328, 7.088, 0.766], [8.496, 3.524, 7.672], [0.868, 1.248, 3.304], [8.688, 1.865, 2.224], [3.29, 4.328, 2.602], [0.641, 3.322, 1.26], [5.2, 3.649, 4.959], [9.148, 6.313, 7.973], [6.076, 6.135, 6.807], [7.133, 10.601, 4.68], [9.442, 8.621, 10.315], [6.089, 4.37, 9.597], [2.977, 6.624, 3.892]], "In": [[0.76, 8.687, 8.274], [1.719, 10.313, 0.663], [10.6, 6.541, 2.413], [8.921, 4.403, 10.589], [5.739, 1.362, 7.57], [6.327, 4.166, 2.238], [4.571, 9.286, 5.726], [5.928, 10.005, 0.374], [4.052, 0.388, 2.818], [1.265, 5.744, 9.716], [9.992, 0.367, 6.99], [3.89, 2.535, 0.019], [3.698, 4.218, 7.533], [6.195, 7.458, 3.467], [8.431, 5.265, 5.008], [0.956, 2.367, 8.886], [2.743, 1.193, 5.98], [9.203, 9.457, 2.456], [8.898, 8.325, 5.652], [1.18, 8.91, 4.409], [0.628, 3.981, 4.91], [6.687, 9.0, 8.263], [8.606, 1.135, 9.836], [3.698, 7.547, 1.252]], "O": [[8.736, 10.457, 5.554], [1.787, 4.577, 6.549], [5.128, 1.11, 1.116], [9.725, 10.02, 9.007], [5.212, 7.717, 7.144], [5.248, 5.495, 8.426], [10.189, 6.409, 6.472], [4.541, 3.312, 3.321], [9.979, 7.943, 3.886], [9.804, 4.75, 8.676], [8.269, 7.851, 7.594], [6.442, 10.142, 6.425], [10.2, 7.256, 9.336], [4.892, 9.007, 9.484], [1.967, 6.895, 8.014], [9.974, 5.03, 3.678], [4.001, 0.074, 7.258], [8.079, 3.315, 1.506], [2.057, 7.2, 5.301], [7.198, 6.049, 2.335], [6.871, 3.91, 4.341], [7.216, 2.514, 6.78], [2.817, 10.224, 4.677], [7.488, 9.149, 3.665], [2.262, 3.943, 9.16], [8.395, 0.476, 1.156], [1.85, 7.499, 2.661], [0.24, 9.185, 6.372], [6.755, 0.335, 9.199], [5.87, 8.064, 1.378], [2.388, 3.546, 1.33], [2.159, 4.954, 3.777], [10.46, 2.521, 10.617], [0.05, 10.45, 3.5], [1.255, 1.004, 7.386], [3.113, 6.447, 10.366], [7.885, 1.282, 3.659], [5.239, 4.08, 0.48], [7.624, 8.602, 10.27], [2.101, 9.119, 9.673], [7.129, 6.865, 5.303], [4.33, 7.859, 4.2], [4.903, 5.134, 5.857], [3.562, 9.562, 1.423], [7.58, 3.298, 9.318], [9.068, 7.505, 1.21], [10.43, 2.396, 2.538], [2.159, 1.046, 2.174], [10.56, 9.429, 0.807], [9.547, 2.039, 8.158], [4.123, 5.909, 2.57], [4.907, 2.908, 8.826], [2.502, 1.149, 9.966], [7.724, 5.254, 7.236], [0.139, 5.036, 0.837], [1.385, 2.099, 4.708], [5.395, 0.172, 4.304], [7.286, 5.73, 10.285], [4.318, 2.583, 6.099], [9.446, 3.567, 5.948]], "Zn": [[8.107, 2.423, 5.11], [3.442, 10.3, 9.008], [4.029, 7.249, 8.802]]}}, "run_times": ["melt and quench on the learned potential PET-MAD-S 1.6 (with VASP's single points, to correct its pressure), 6 runs (98 to 103 atoms): 2,765 to 3,680 s each on 16 vCPUs (AMD EPYC, Intel Xeon).", "r²SCAN+rVV10 relaxation in VASP, 6 runs (98 to 103 atoms): 780 to 6,049 s each on 16 vCPUs (AMD EPYC, Intel Xeon).", "r²SCAN response to a field in VASP, 4 runs (101 to 103 atoms): 1,112 to 3,209 s each on 16 vCPUs (AMD EPYC, Intel Xeon).", "r²SCAN+rVV10 force constants in VASP, 4 runs (101 to 103 atoms): 1,225 to 1,647 s each on 16 vCPUs (AMD EPYC, Intel Xeon).", "r²SCAN+rVV10 elastic constants in VASP, 6 runs (98 to 103 atoms): 2,167 to 3,876 s each on 16 vCPUs (AMD EPYC, Intel Xeon).", "HSE06 levels in VASP, 4 runs (101 to 103 atoms): 163 to 329 s each on 16 vCPUs (AMD EPYC, Intel Xeon).", "r²SCAN optical spectrum in VASP, 4 runs (101 to 103 atoms): 808 to 1,543 s each on 16 vCPUs (AMD EPYC, Intel Xeon)."]}